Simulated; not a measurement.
{"material": "amorphous Si₄O₅N₂", "defect": "C in place of O", "method": "These results are calculated by density functional theory, in the hybrid HSE06 unless a key names another functional. The film is modelled by 6 periodic cells, with no surface, which were chosen from 32 for a low energy, a wide gap and few dangling bonds. First learned NEP potentials quenched them from the melt at about 4 K/ps and a chosen density, with springs against gas molecules, and the learned PET-MAD-S 1.6 annealed those. r²SCAN then aged each by keeping whichever of over 100 local disturbances lowered it, and r²SCAN+rVV10 relaxed it to zero stress. Plain r²SCAN then relaxed its atoms once more. Each site is a random O atom of a cell. The film only relaxes about the defect, and isn't melted or annealed with it, so an impurity that was there during growth may be bonded otherwise. Our plane-wave PAW DFT code relaxed each charge at fixed volume and spin, first in r²SCAN (500 eV) from distorted starts and from the neighbouring charges' structures, and then in HSE06 (450 eV) from the best of those, at the k-point (¼, ¼, ¼), with Γ too for the band edges. Spin–orbit coupling and zero-point motion are left out. Charged cells have Kumagai and Oba's correction, and vertical levels that of Gake et al., both in our own code, with the film's dielectric constants from perturbation theory in r²SCAN, at Γ in one to three of its cells.", "known_error": "In our tests, mostly on vacancies, H and main-group guests in oxides and nitrides, a site's thermodynamic level in HSE06 moved by 0.05 eV in VASP at the same structures (root mean square), by 0.2 in a cell four times as large, and by 0.2 with 60% more starts, which moved a mean of six sites by 0.1. Most hardly moved, and a few by 1 eV or more. Those starts moved HSE06's vertical levels by 0.4 eV, and formation energies in both HSE06 and r²SCAN by 0.2, apart from two sites in Si₃N₄. Where we compared them, HSE06's gaps of such cells lay from about 1.5 eV under measured ones (SiO₂ and AlN) to about 1 over (Nb₂O₅), so whether a level near an edge is in a real film's gap isn't settled.", "check_against_measurements": "We found no measured level of an identified defect in an amorphous nitride. In HSE06, eleven vertical levels in amorphous oxides were 0.9 eV from measured absorption, photoemission and detrapping energies (root mean square), which misses our bar of 0.6, though an absorption also has the attraction that these leave out. The error in a change was 1.2 eV, against 2.1 for predicting none. HSE06's thermodynamic levels in two silicate glasses failed against redox potentials in melts: under 80% of pairs were in order, and changes were worse than predicting none. A melt compensates each charge and these cells don't, and the errors follow the defect's charge, by about 1 eV for each unit.", "warnings": ["Some of these results are doubtful; see the notes after them."], "definitions": "A level is the Fermi level at which two relaxed charges are equal in energy, whatever barrier lies between them. A vertical level keeps the atoms of its first charge, and has no attraction between electron and hole. Each method's edges are its own highest filled and lowest empty levels of the same cell with nothing added. They can be tail states, and they and the film's own traps can lie on the miscoordinated atoms that a fast quench leaves. U is the level at which a charge gains an electron less that at which it loses one. It is given only at sites where every carrier is on or beside the defect, so its mean needn't be the difference of the mean levels. A carrier counts as spread if under about half of it lies in a sphere of 15 atoms' volume. So small a cell can't hold a shallow, hydrogen-like state. A state with no unpaired electron is spin-restricted. Each method has its own state of each charge, which is the lowest that it found, except that one with a spread carrier has to be 0.7 eV lower to count, and one with a carrier trapped elsewhere 0.5 eV. Charges that weren't tried can be lower, as the film itself can trap further carriers. A bond is any contact within 0.45 Å of the covalent radii's sum that no third atom bridges at over 80°. Formation energies have the Fermi level at the method's own valence edge, and exchange atoms with graphite and O₂ molecules. They leave out what the glass itself gained, where undoing the defect shows a gain. An atom's spin or share is that in its Voronoi cell.", "charges_tried": ["+2", "+1", "0", "−1", "−2"], "site": "1 of 6", "place_angstrom": [2.36, 2.65, 11.34], "bonds_of_the_O_that_was_there_in_r2scan": "Si at 1.61, Si at 1.62 Å", "the_host_cells_atoms_by_number_of_bonds_in_r2scan": {"N": {"3": 20}, "O": {"2": 50}, "Si": {"4": 40}}, "structure_before_relaxing_made_from_the_r2scan_host": {"lattice_angstrom": [[11.574, -0.04, 0.203], [-0.044, 11.236, -0.075], [0.204, -0.074, 11.599]], "positions_angstrom": {"N1": [2.67, 6.9, 1.96], "N2": [1.54, 3.91, 9.04], "N3": [3.67, 4.65, 10.01], "N4": [10.98, 0.37, 2.3], "N5": [0.62, 5.3, 3.11], "N6": [0.27, 7.25, 7.81], "N7": [1.15, 5.14, 0.28], "N8": [6.5, 8.74, 4.16], "N9": [10.29, 5.96, 1.54], "N10": [2.75, 3.07, 4.61], "N11": [1.92, 1.65, 2.44], "N12": [7.87, 10.14, 11.27], "N13": [1.7, 2.28, 6.72], "N14": [1.36, 7.11, 5.52], "N15": [8.42, 1.54, 7.54], "N16": [3.26, 4.47, 2.18], "N17": [1.49, 9.8, 2.0], "N18": [11.43, 2.34, 4.51], "N19": [8.1, 7.32, 2.9], "N20": [2.43, 0.16, 0.03], "O21": [5.03, 6.6, 9.18], "O22": [5.14, 10.23, 11.0], "O23": [9.09, 9.21, 4.62], "O24": [10.49, 8.68, 2.41], "O25": [7.11, 7.86, 7.9], "O26": [2.79, 9.64, 9.6], "O27": [0.71, 4.52, 5.67], "O28": [4.56, 1.7, 6.12], "O29": [4.95, 10.43, 5.58], "O30": [8.1, 6.98, 5.73], "O31": [11.71, 1.29, 11.48], "O32": [6.52, 8.1, 10.41], "O33": [8.93, 1.25, 0.52], "O34": [4.67, 2.24, 2.72], "O35": [6.33, 2.94, 8.44], "O36": [5.36, 6.6, 2.75], "O37": [9.65, 4.29, 3.81], "O38": [0.66, 7.75, 0.39], "O39": [8.67, 1.97, 4.79], "O40": [6.57, 4.82, 10.17], "O41": [9.39, 6.57, 8.12], "O42": [7.19, 5.27, 7.56], "O43": [3.96, 11.08, 2.03], "O44": [6.07, 8.76, 1.37], "O45": [10.72, 8.95, 6.55], "O46": [6.19, 0.11, 3.42], "O47": [8.95, 7.99, 0.44], "O48": [11.11, 3.14, 2.02], "O49": [4.96, 9.07, 8.33], "O50": [9.83, 3.55, 6.44], "O51": [6.29, 0.99, 0.99], "O52": [2.81, 6.11, 7.8], "O53": [3.79, 3.86, 7.25], "O54": [8.78, 3.76, 8.95], "O55": [-0.03, 10.13, 4.14], "O56": [10.63, 6.48, 5.3], "O57": [3.46, 11.07, 7.55], "O58": [9.87, 8.58, 9.67], "O59": [10.29, 10.28, -0.01], "O60": [2.61, 8.63, 7.2], "O61": [1.62, 1.22, 9.22], "O62": [7.38, 11.01, 5.55], "O63": [10.97, 2.32, 8.45], "O64": [6.02, 0.39, 7.92], "O65": [7.38, 1.24, 10.1], "O66": [10.99, 6.29, 10.4], "O67": [3.18, 8.76, 0.27], "O68": [9.99, 0.11, 6.04], "O69": [4.81, 6.0, 0.34], "Si70": [4.82, 0.29, 6.83], "Si71": [9.46, 7.47, 1.89], "Si72": [10.55, 7.19, 9.12], "Si73": [10.32, 9.93, 5.36], "Si74": [7.99, 6.66, 7.31], "Si75": [7.72, 0.6, 11.55], "Si76": [11.48, 6.28, 0.26], "Si77": [3.31, 2.71, 6.21], "Si78": [10.71, 4.64, 2.61], "Si79": [1.83, 5.39, 1.9], "Si80": [1.97, 8.3, 1.23], "Si81": [9.33, 9.21, 11.08], "Si82": [0.55, 5.83, 4.74], "Si83": [7.03, 1.47, 8.54], "Si84": [4.16, 6.0, 1.83], "Si85": [5.09, 5.49, 10.39], "Si86": [9.56, 2.81, 7.87], "Si87": [7.22, 4.23, 8.8], "Si88": [0.19, 1.89, 2.67], "Si89": [10.39, 0.54, 0.69], "Si90": [3.44, 9.58, 8.15], "Si91": [3.52, 10.02, 10.98], "Si92": [2.18, 4.1, 10.68], "Si93": [6.43, 7.84, 2.67], "Si94": [6.4, 9.29, 11.47], "Si95": [2.42, 0.09, 1.76], "Si96": [11.45, 9.98, 2.73], "Si97": [1.88, 7.21, 7.16], "Si98": [5.89, 7.92, 8.93], "Si99": [1.03, 2.44, 8.3], "Si100": [5.31, 0.81, 2.28], "Si101": [11.34, 7.48, 6.39], "Si102": [2.99, 4.64, 8.42], "Si103": [8.55, 0.85, 5.99], "Si104": [1.13, 3.0, 5.26], "Si105": [1.7, 1.26, 10.84], "Si106": [8.04, 8.01, 4.49], "Si107": [6.23, 10.35, 4.61], "Si108": [3.19, 2.88, 2.95], "Si109": [9.87, 3.07, 4.88], "C110": [2.36, 2.65, 11.34]}}, "gap_in_hse06_ev": 5.95, "gap_in_r2scan_ev": 4.99, "levels": [{"charges": "+2/+1", "above_valence_edge_in_hse06_ev": 1.83, "below_conduction_edge_in_hse06_ev": 4.12, "above_valence_edge_in_r2scan_ev": 1.11}, {"charges": "+1/0", "above_valence_edge_in_hse06_ev": 3.17, "below_conduction_edge_in_hse06_ev": 2.77, "above_valence_edge_in_r2scan_ev": 2.28}, {"charges": "0/−1", "above_valence_edge_in_hse06_ev": 3.57, "below_conduction_edge_in_hse06_ev": 2.38, "above_valence_edge_in_r2scan_ev": 2.91}, {"charges": "−1/−2", "above_valence_edge_in_hse06_ev": 4.13, "below_conduction_edge_in_hse06_ev": 1.82, "above_valence_edge_in_r2scan_ev": 3.49}], "vertical_levels": [{"from_charge": "+2", "to_charge": "+1", "above_valence_edge_in_hse06_ev": 3.05, "below_conduction_edge_in_hse06_ev": 2.9}, {"from_charge": "+1", "to_charge": "+2", "above_valence_edge_in_hse06_ev": 0.59, "below_conduction_edge_in_hse06_ev": 5.36}, {"from_charge": "+1", "to_charge": "0", "above_valence_edge_in_hse06_ev": 4.94, "below_conduction_edge_in_hse06_ev": 1.01}, {"from_charge": "0", "to_charge": "+1", "above_valence_edge_in_hse06_ev": 0.02, "below_conduction_edge_in_hse06_ev": 5.93}, {"from_charge": "0", "to_charge": "−1", "above_valence_edge_in_hse06_ev": 4.77, "below_conduction_edge_in_hse06_ev": 1.18}, {"from_charge": "−1", "to_charge": "0", "above_valence_edge_in_hse06_ev": 2.39, "below_conduction_edge_in_hse06_ev": 3.56}, {"from_charge": "−1", "to_charge": "−2", "above_valence_edge_in_hse06_ev": 6.47, "below_conduction_edge_in_hse06_ev": -0.52, "notes_on_hse06": ["Here it lies within the conduction band."]}, {"from_charge": "−2", "to_charge": "−1", "above_valence_edge_in_hse06_ev": 2.93, "below_conduction_edge_in_hse06_ev": 3.02}], "u_by_charge_in_hse06_ev": {"+1": 1.35, "0": 0.4, "−1": 0.56}, "states_in_hse06": [{"charge": "+2", "unpaired_electrons": 0, "carriers": "on or beside the defect", "lowest_of_the_charges_tried_at_fermi_levels": "below 1.83 eV", "formation_energy_in_r2scan_ev": 5.26, "correction_included_in_hse06_ev": 1.37, "bonds_of_the_added_C": "N at 1.30, Si at 1.87, Si at 1.91 Å", "new_bonds_between_anions": ["N2–C110 at 1.31 Å"], "unpaired_electrons_tried_in_either_method": [0, 2], "starts": {"HSE06": 1, "r²SCAN": 15}, "largest_force_ev_per_angstrom": 0.03, "relaxed_positions_of_atoms_that_moved_over_0.15_angstrom": {"N2": [1.93, 3.15, 9.2], "N3": [3.85, 4.57, 10.21], "N13": [1.71, 2.17, 6.58], "N14": [1.5, 7.0, 5.7], "N16": [3.18, 4.39, 1.74], "O23": [9.16, 9.16, 4.76], "O40": [6.69, 4.93, 10.18], "O45": [11.01, 9.11, 6.55], "O49": [5.12, 9.16, 8.39], "O52": [2.41, 5.74, 8.21], "O56": [10.74, 6.63, 5.36], "O57": [3.42, 10.9, 7.43], "O60": [2.95, 8.21, 7.43], "O61": [1.29, 0.67, 9.02], "O69": [4.83, 6.19, 0.28], "Si79": [1.79, 5.53, 2.0], "Si84": [4.21, 6.18, 1.75], "Si85": [5.23, 5.59, 10.36], "Si90": [3.55, 9.47, 8.16], "Si92": [2.76, 4.19, 11.49], "Si97": [1.9, 7.01, 7.37], "Si99": [1.0, 1.99, 8.11], "Si101": [11.51, 7.6, 6.45], "Si102": [3.1, 4.4, 8.65], "Si105": [1.47, 0.99, 10.61], "C110": [2.05, 2.76, 10.44]}}, {"charge": "+1", "unpaired_electrons": 1, "carriers": "on or beside the defect", "lowest_of_the_charges_tried_at_fermi_levels": "above 1.83 eV and below 3.17 eV", "formation_energy_in_r2scan_ev": 6.36, "correction_included_in_hse06_ev": 0.34, "bonds_of_the_added_C": "N at 1.42, Si at 1.80, Si at 1.81 Å", "new_bonds_between_anions": ["N2–C110 at 1.42 Å"], "atoms_with_most_spin": [{"atom": "C110", "spin": 0.66}, {"atom": "N2", "spin": 0.17, "from_the_added_atom_angstrom": 1.4, "bonds": "C at 1.42, Si at 1.72, Si at 1.75 Å"}], "unpaired_electrons_tried_in_either_method": [1, 3], "starts": {"HSE06": 1, "r²SCAN": 13}, "largest_force_ev_per_angstrom": 0.027, "relaxed_positions_of_atoms_that_moved_over_0.15_angstrom": {"N2": [1.91, 3.2, 9.15], "N3": [3.82, 4.62, 10.19], "N7": [1.2, 5.23, 0.4], "N13": [1.72, 2.19, 6.59], "N14": [1.48, 7.0, 5.69], "N16": [3.18, 4.39, 1.75], "O23": [9.14, 9.15, 4.76], "O28": [4.48, 1.65, 6.0], "O45": [10.96, 9.08, 6.56], "O49": [5.12, 9.16, 8.37], "O52": [2.46, 5.75, 8.15], "O56": [10.72, 6.62, 5.37], "O57": [3.42, 10.9, 7.43], "O60": [2.93, 8.24, 7.38], "O61": [1.29, 0.7, 9.02], "O69": [4.84, 6.19, 0.28], "Si79": [1.79, 5.52, 2.0], "Si84": [4.2, 6.15, 1.74], "Si90": [3.55, 9.47, 8.15], "Si92": [2.71, 4.15, 11.45], "Si97": [1.92, 7.0, 7.35], "Si99": [1.03, 2.06, 8.15], "Si101": [11.5, 7.59, 6.46], "Si102": [3.06, 4.35, 8.63], "Si105": [1.51, 1.05, 10.61], "C110": [2.08, 2.75, 10.49]}}, {"charge": "0", "unpaired_electrons": 2, "carriers": "on or beside the defect", "lowest_of_the_charges_tried_at_fermi_levels": "above 3.17 eV and below 3.57 eV", "formation_energy_in_r2scan_ev": 8.64, "bonds_of_the_added_C": "Si at 1.76, Si at 1.78 Å", "atoms_with_most_spin": [{"atom": "C110", "spin": 1.6}], "other_minima": [{"uncorrected_energy_over_this_in_hse06_ev": 0.22, "unpaired_electrons": 2}], "unpaired_electrons_tried_in_either_method": [0, 2], "starts": {"HSE06": 2, "r²SCAN": 16}, "largest_force_ev_per_angstrom": 0.045, "relaxed_positions_of_atoms_that_moved_over_0.15_angstrom": {"N20": [2.35, 0.01, 0.01]}}, {"charge": "−1", "unpaired_electrons": 1, "carriers": "on or beside the defect", "lowest_of_the_charges_tried_at_fermi_levels": "above 3.57 eV and below 4.13 eV", "formation_energy_in_r2scan_ev": 11.55, "correction_included_in_hse06_ev": 0.34, "bonds_of_the_added_C": "Si at 1.74, Si at 1.77 Å", "atoms_with_most_spin": [{"atom": "C110", "spin": 0.77}], "other_minima": [{"uncorrected_energy_over_this_in_hse06_ev": 0.17, "unpaired_electrons": 1}], "unpaired_electrons_tried_in_either_method": [1], "starts": {"HSE06": 2, "r²SCAN": 17}, "largest_force_ev_per_angstrom": 0.041, "relaxed_positions_of_atoms_that_moved_over_0.15_angstrom": {"N20": [2.29, -0.04, 0.01], "O26": [2.85, 9.48, 9.57], "C110": [2.72, 2.6, 11.57]}}, {"charge": "−2", "unpaired_electrons": 0, "lowest_of_the_charges_tried_at_fermi_levels": "above 4.13 eV", "formation_energy_in_r2scan_ev": 15.04, "correction_included_in_hse06_ev": 1.36, "bonds_of_the_added_C": "Si at 1.74, Si at 1.76, Si at 1.77 Å", "unpaired_electrons_tried_in_either_method": [0], "starts": {"HSE06": 1, "r²SCAN": 8}, "largest_force_ev_per_angstrom": 0.013, "relaxed_positions_of_atoms_that_moved_over_0.15_angstrom": {"N3": [3.64, 4.86, 10.02], "N10": [2.75, 3.27, 4.72], "N16": [3.29, 4.54, 2.0], "N20": [2.35, -0.03, 0.03], "O26": [2.85, 9.48, 9.56], "O27": [0.52, 4.52, 5.67], "O34": [4.58, 2.22, 2.17], "O46": [6.06, 0.25, 3.45], "O51": [6.35, 0.77, 0.96], "O52": [2.78, 6.0, 7.68], "O53": [3.84, 3.75, 7.43], "O60": [2.74, 8.54, 7.15], "O69": [4.87, 6.15, 0.29], "Si92": [2.28, 4.08, 10.79], "Si105": [1.81, 1.29, 10.95], "Si108": [3.11, 2.8, 1.68], "C110": [2.75, 2.63, 11.61]}}], "notes_on_the_results": {"warnings": ["HSE06 often shares a hole between two O in silica, as at five of our six sites of Al there, where spin resonance finds it on one."]}}